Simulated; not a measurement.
{"formula": "La6P2NS3", "space_group": "C2/m", "property": "plasma frequency and Fermi velocity", "method": {"name": "r²SCAN+rVV10", "program": "The DFT code and BoltzTraP2 26.3.1", "known_error": "In our tests on 28 metals, its plasma frequencies missed the measured ones by 13% in the median and were mostly too high, most of all in the magnets Fe and FeSn, at 1.7 and 2.6 times the measured."}, "notes": ["BoltzTraP2 interpolated the bands from 1453 irreducible k-points. The sums over the Fermi surface are at 300 K, without spin–orbit coupling. The plasma frequency is Drude's, unscreened. All electrons are taken to have one mean free path λ, which isn't calculated. Correlations that make electrons heavier are left out."], "values": {"plasma_frequency_eV": 3.08, "rms_fermi_velocity_1e5_m_per_s": 4.9, "resistivity_times_mean_free_path_1e-16_ohm_m2": 27.1, "lowest_plasma_frequency_eV": 2.95, "highest_plasma_frequency_eV": 3.16, "resistivity_times_mean_free_path_along_best_axis_1e-16_ohm_m2": 25.8, "resistivity_times_mean_free_path_along_worst_axis_1e-16_ohm_m2": 29.1}, "structure": {"cell": {"a": 18.045, "b": 4.104, "c": 8.327, "beta": 103.96}, "sites": [["La", "4i", 0.1531, 0, 0.0779], ["La", "4i", 0.1668, 0, 0.5818], ["La", "4i", 0.4995, 0, 0.2196], ["P", "4i", 0.3354, 0, 0.669], ["N", "2a", 0, 0, 0], ["S", "2c", 0, 0, 0.5], ["S", "4i", 0.3305, 0, 0.1643]], "relaxed_in": "r²SCAN+rVV10", "starting_structure": "a calculated one from the Alexandria database"}, "ground_state": {"method": "r²SCAN+rVV10", "program": "dft", "energy_above_hull_meV_per_atom": 48, "magnetic_order": "none"}, "notes_on_the_results": {"notes": ["The plasma frequency is 3.16 eV along [10−1], 3.11 along b and 2.95 at 22° from the normal to the ab plane, with a root mean square of 3.08. On their own k-mesh, these sums have 0.38 states per eV and atom at the Fermi level.", "The resistivity times λ is 25.8 × 10⁻¹⁶ Ω m² at 11° from [10−1], 26.6 along b and 29.1 at 30° from [101], with a harmonic mean of 27.1."]}, "run_times": {"this_property": ["r²SCAN+rVV10 single point with band energies, 7 runs (12 atoms, 160 k-points): from 15 s (bands at 85 k-points) to 58 s (bands at 1,453 k-points) on 16 vCPUs (AMD EPYC), summing to 3.1 min.", "BoltzTraP2, band interpolation and Boltzmann transport, 4 runs (12 atoms): from 3 s (4 bands, 85 irreducible k-points) to 12 s (4 bands, 1,453 irreducible k-points) on 4 vCPUs (AMD EPYC), summing to 23 s.", "Together these used 51 vCPU-minutes."]}}